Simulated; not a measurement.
{"formula": "Li2PuI6", "space_group": "P-31m", "property": "magnetic ground state among collinear orders", "method": {"name": "r²SCAN+rVV10", "program": "dft", "known_error": "On compounds of Ce, Yb and the actinides in our tests, it told rightly whether a magnet has a net moment or is an antiferromagnet in 29 of 41, and gave moments to 30 of 43 that have no magnetic order."}, "notes": ["The moments are spins alone, and a site's is that within a sphere whose radius is about 0.4 of its atom's shortest bond.", "The values with spin–orbit coupling rest on a further run, with no atom moved and the spins started along c. All the others leave it out. A small change in an actinide's spin doesn't show that the coupling matters little.", "A partly filled 5f shell has several states in r²SCAN, and a calculation can end in one that is up to 0.1 eV per atom above the lowest, with another gap and another ranking of the magnetic orders.", "The moments on plutonium are the spins alone, without the orbital moment, which opposes the spin and is usually as large or larger. The real moments on plutonium, and their order, may be quite different, or they may vanish.", "r²SCAN puts the filled 5f levels of plutonium too high and the empty ones too low, so the real gap may be much wider than r²SCAN's, as it was by 1.5 to 2 eV in our tests of three dioxides."], "caution": "Some of these results are doubtful; see the notes after them.", "values": {"magnetic_order": "antiferromagnetic", "kind_of_order_is_decided_in_this_method": true, "net_moment_μB_per_formula_unit": 0.0, "site_moments_μB": {"Pu": [4.33, -4.33], "I": [0.06, -0.06]}, "with_spin_orbit": {"sizes_of_spin_moments_μB": {"Pu": 4.12}}, "without_it_on_the_same_k_points": {"sizes_of_spin_moments_μB": {"Pu": 4.33}}, "list_of_orders_from_another_structure_or_filling": [{"order": "the ground state's order (spins opposed in all of the Pu–Pu pairs at 6.87 Å and 2/3 at 7.35 Å)", "energy_meV_per_magnetic_atom": -172}, {"order": "spins opposed in none of the Pu–Pu pairs at 6.87 Å and 2/3 at 7.35 Å", "energy_meV_per_magnetic_atom": -166}, {"order": "spins opposed in all of the Pu–Pu pairs at 6.87 Å and none at 7.35 Å", "energy_meV_per_magnetic_atom": -6.3}, {"order": "parallel spins", "energy_meV_per_magnetic_atom": 0}]}, "structure": {"cell": {"a": 7.348, "c": 6.873}, "sites": [["Li", "2c", "1/3", "2/3", 0], ["Pu", "1a", 0, 0, 0], ["I", "6k", 0.3347, 0, 0.2491]], "relaxed_in": "r²SCAN+rVV10", "starting_structure": "a calculated one, made by putting other elements into a structure from the Materials Project or the Crystallography Open Database and relaxing it with the learned potential PET-OMat"}, "ground_state": {"method": "r²SCAN+rVV10", "program": "dft", "energy_above_hull_meV_per_atom": 4}, "notes_on_the_results": {"notes": ["By their coarse meshes of k-points, the list's energies can be several meV off.", "Spins are opposed in all of the Pu–Pu pairs at 6.87 Å and in 2/3 at 7.35 Å. The spins form alternating (101) layers, 4.7 Å apart. With its spins parallel, the net moment is 4.00 μB per formula unit, which counts the spin outside the spheres too.", "This is the lowest state found from four collinear starts. The list's distances and energies, per Pu, are from rougher runs with fewer k-points, on the structure to which parallel spins first relaxed. With the two compared states relaxed and with the full k-points, this state lies 1.1 meV per Pu below parallel spins.", "Parallel spins gain 179 meV per Pu by a distortion that changes the crystal's symmetry, to which an opposed order led, and the comparison allows for that. Much of that gain may come from another filling of the f orbitals, and not from the atoms' moves.", "In its magnetic order, a distortion strains the crystal by up to 1.0% and shifts atoms by up to 0.03 Å, which is averaged out in the structure that is given.", "The list is from before parallel spins gained 179 meV per Pu, so its differences hold much of that gain, and aren't couplings of the spins."]}}